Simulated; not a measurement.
{"subject": "Diffusion of one Ni adatom on Rh(100)", "series": ["Adatoms on Rh(100), in which the adatom changes", "Ni adatoms on metals' fcc (100) faces, in which the substrate's metal changes"], "substrate": "The cell has Rh₈₀ and one adatom, in 10.71 × 10.71 Å at 90°, and is 23.1 Å high. It was cut from the fcc crystal (a = 3.788 Å in r²SCAN+rVV10), with close-packed rows along x, and its lowest 32 atoms are held. The clean slab was relaxed in each semilocal method, also from one random shake, which found nothing lower by over 0.02 eV. No other reconstruction was tried, whatever the real face does.", "method": {"r²SCAN+rVV10": "Plane-wave PAW in the DFT code, with a cutoff of 510 eV (the middle of a smooth one), 3 × 3 k-points centred on Γ, Gaussian smearing of 0.15 eV extrapolated to zero, and a dipole correction. Spin is collinear, with a free moment. Each site and saddle is converged to 0.03 eV/Å on DFT's own forces, and each saddle's DFT curvature along its path is negative or nearly zero, unless a doubt says otherwise. Forces had an SCF tolerance of 1e-6 eV an atom, which is looser than the default. Each energy had the default, and the program's search for lower electronic states.", "PBEsol": "Converged in the same way at its own lattice constant (-0.2%), with a cutoff of 420 eV. Its points began at r²SCAN+rVV10's, and it had no search of its own for other sites or paths.", "RPBE": "Converged in the same way at its own lattice constant (+1.7%), with a cutoff of 420 eV. Its points began at r²SCAN+rVV10's, and it had no search of its own for other sites or paths.", "search": "The learned potential PET-OMat-S v1.0.0, corrected to this case's 20 r²SCAN+rVV10 points, proposed the structures. From 5 unlike places it found 1 site and traced 1 path between sites, and 2 exchanges with one surface atom, of which DFT followed the lowest if it came within about 0.6 eV of the hops. Every energy here is DFT's, but which sites a saddle joins, and the stability of each point in other directions, rest on that corrected potential.", "left_out": "The energies have no zero-point or thermal part, and no spin–orbit coupling. The cell is neutral, and the surface has no defects but those named."}, "known_errors": ["Against 87 measured barriers on flat faces, mostly of metals, r²SCAN+rVV10's median error is 26% (0.08 eV), more often too high than too low, which misses our mark of 20%. Between cases that share an adatom or a substrate and differ by over 0.1 eV, it has the right order in 169 of 186 pairs, with a mean error of 47% of the mean difference. The measurements have errors too, and those of different laboratories sometimes differ severalfold. On the 67 that all three have, the median errors are 25% in r²SCAN+rVV10, 26% in PBEsol and 19% in RPBE.", "Against 26 measured adsorption energies of metal atoms, nearly all on metals, r²SCAN+rVV10's median error is 26% (0.53 eV; always guessing the measured median gives 15%), and it binds too strongly in 21. That misses our mark of 10%.", "A harder search from other starts, begun on another potential, was made for 24 random cases of this sort. It changed none of 31 barriers by over 0.03 eV, and 2 more had a value in only one of the searches. Rearranged structures are only met by chance, and it met one over 0.1 eV below the usual search's lowest in 1 of those cases. In one its lowest site was 1.6 eV (20%) higher.", "In 15 random cases on flat metals, two more layers with a finer k-mesh and more vacuum changed barriers by a mean of 0.01 eV (2% of their mean size) and at most 0.03 eV, and adsorption energies by a mean of 0.04 eV (1% or less of their mean size) and at most 0.14 eV. In 1 case the larger cell gave no barrier. In one more the two cells' lowest sites were unlike structures, 2.8 eV apart.", "In 11 random cases on flat metals, a wider cell changed barriers by a mean of 0.01 eV (3% of their mean size) and at most 0.07 eV, and adsorption energies by a mean of 0.04 eV (1% of their mean size) and at most 0.11 eV. In one more the two cells' lowest sites were unlike structures, 1.1 eV apart."], "meanings": "An adsorption energy is from the clean slab and the free atom, and is negative where the atom binds. A barrier for hopping is the highest saddle on the lowest route that was found from the adatom's lowest site to a copy of it, less that site's energy. A structure counts as rearranged, and not as a site, if an atom of the slab has left its place, or if the adatom lies over 2 Å below where it would touch the slab from above (by covalent radii). In an exchange the adatom takes a surface atom's place, and that atom becomes the adatom. Its barrier also counts from the lowest site.", "doubts": ["Some of these results are doubtful; see the notes after them."], "energies_eV": {"barrier for hopping, in the easiest direction": {"r²SCAN+rVV10": 0.839, "PBEsol": 0.835, "RPBE": 0.714}, "barrier for exchange with a surface atom": {"r²SCAN+rVV10": 1.305, "PBEsol": 1.358, "RPBE": 1.184}, "adsorption energy": {"r²SCAN+rVV10": -4.366, "PBEsol": -4.885, "RPBE": -3.701}}, "agreement_between_methods": ["The barrier for hopping spans 0.125 eV among these 3 methods, or 16% of their mean size.", "The adsorption energy spans 1.184 eV among these 3 methods, or 27% of their mean size.", "Of the easiest hop and exchange, the easiest hop is lower in r²SCAN+rVV10, PBEsol and RPBE.", "They agree on the sign of each energy that more than one of them gives."], "rates_per_second": {"about": "At 25, 100, 250 and 400 °C, for crossing one copy of that saddle from the site that its barrier counts from, by transition-state theory with no tunnelling or recrossing. Every method takes r²SCAN+rVV10's prefactors, which treat the adatom alone, on a held slab, as a quantum harmonic oscillator. The prefactors haven't been checked against measurements, and an error of 0.1 eV in a barrier changes a rate 49-fold at 25 °C and 5.6-fold at 400 °C.", "hopping, in the easiest direction": {"prefactor": "4.0e12, 4.0e12, 3.9e12, 3.9e12 (from vibrations of 4.3, 4.3 and 5.6 THz at the site, and 4.2 and 6.2 THz across the saddle)", "r²SCAN+rVV10": "2.6e-2, 1.8e1, 3.3e4, 2.1e6", "PBEsol": "3.1e-2, 2.1e1, 3.6e4, 2.2e6", "RPBE": "3.4e0, 9.0e2, 5.2e5, 1.8e7", "fastest_over_slowest": "1.3e2, 49, 16, 8.6"}, "exchange with a surface atom": {"prefactor": "4.0e12, 4.0e12, 3.9e12, 3.9e12 (assumed to be that for hopping in the easiest direction, so these rates may be tenfold off or more)", "r²SCAN+rVV10": "3.5e-10, 9.4e-6, 1.1e0, 6.7e2", "PBEsol": "4.4e-11, 1.8e-6, 3.3e-1, 2.7e2", "RPBE": "3.9e-8, 4.0e-4, 1.5e1, 5.4e3", "fastest_over_slowest": "8.7e2, 2.2e2, 47, 20"}}, "routes_in_r²SCAN+rVV10": {"barrier for hopping, in the easiest direction": "Routes of this height span the whole plane. On the corrected potential one of them has 1 move, of 2.7 Å, and advances by (0.0, 2.7) Å.", "barrier for exchange with a surface atom": "On the corrected potential the Rh atom that is pushed out ends 3.7 Å from where the adatom was."}, "sites_and_saddles_in_r²SCAN+rVV10": {"lowest site": {"place": "a fourfold hollow", "nearest_neighbours_A": "2 Rh at 2.45, 2 Rh at 2.46", "height_over_the_clean_slab's_outermost_atom_A": 1.56, "most_displaced_atom_of_the_slab": "Rh, by 0.04 Å", "adatom's_Bader_charge_e": 0.23, "adatom's_Hirshfeld_moment_muB": 1.18, "cell's_moment_muB": 1.58, "change_in_the_work_function_eV": -0.21, "atoms_around_the_adatom_A": "Ni 0.00 0.00 0.00; Rh 1.36 -1.35 -1.53; Rh -1.35 -1.36 -1.53; Rh -1.35 1.36 -1.53; Rh 1.36 1.35 -1.53; Rh 0.01 0.00 -3.36"}, "saddle of the hop": {"energy_over_the_lowest_site_eV": 0.839, "place": "a bridge", "nearest_neighbours_A": "2 Rh at 2.30", "height_over_the_clean_slab's_outermost_atom_A": 1.8, "most_displaced_atom_of_the_slab": "Rh, by 0.09 Å", "adatom's_Bader_charge_e": 0.23, "adatom's_Hirshfeld_moment_muB": 1.14, "cell's_moment_muB": 1.43, "change_in_the_work_function_eV": -0.32, "adatom's_rough_share_of_the_motion_along_the_path": 0.98, "atoms_around_the_adatom_A": "Ni 0.00 0.00 0.00; Rh -1.43 0.00 -1.80; Rh 1.43 0.00 -1.80; Rh -1.35 -2.68 -1.78; Rh 1.35 -2.68 -1.78; Rh -1.35 2.68 -1.78; Rh 1.35 2.68 -1.78; Rh 0.00 -1.34 -3.59; Rh 0.00 1.34 -3.59"}, "saddle of the exchange": {"energy_over_the_lowest_site_eV": 1.305, "nearest_neighbours_A": "1 Rh at 2.25, 2 Rh at 2.30, 1 Rh at 2.58, 1 Rh at 2.64", "height_over_the_clean_slab's_outermost_atom_A": 0.77, "most_displaced_atom_of_the_slab": "Rh, by 1.34 Å, with its neighbours 1 Ni at 2.25, 2 Rh at 2.40, 1 Rh at 2.78 Å", "adatom's_Bader_charge_e": 0.16, "adatom's_Hirshfeld_moment_muB": 0.88, "cell's_moment_muB": 2.87, "change_in_the_work_function_eV": -0.01, "adatom's_rough_share_of_the_motion_along_the_path": 0.39, "atoms_around_the_adatom_A": "Ni 0.00 0.00 0.00; Rh -1.59 -1.59 0.13; Rh -0.98 1.95 -0.73; Rh 1.95 -0.98 -0.73; Rh 0.43 0.43 -2.51; Rh 1.79 1.79 -0.74; Rh -2.22 0.46 -2.54; Rh 0.46 -2.22 -2.54; Rh -3.69 -0.83 -0.75; Rh -0.83 -3.69 -0.75; Rh -2.19 -2.19 -2.51; Rh 0.45 3.13 -2.59; Rh 3.13 0.45 -2.59; Rh -3.60 1.83 -0.78; Rh 1.83 -3.60 -0.78"}, "end of the exchange": {"nearest_neighbours_A": "1 Rh at 2.45, 1 Rh at 2.55, 2 Rh at 2.59, 1 Rh at 2.62, 2 Rh at 2.64, 2 Rh at 2.71", "height_over_the_clean_slab's_outermost_atom_A": -0.04, "most_displaced_atom_of_the_slab": "Rh, by 2.39 Å, with its neighbours 1 Ni at 2.45, 2 Rh at 2.47, 1 Rh at 2.57 Å", "place": "in the place of the atom that it pushed out", "adatom's_Bader_charge_e": 0.22, "adatom's_Hirshfeld_moment_muB": 0.89, "cell's_moment_muB": 3.75, "change_in_the_work_function_eV": -0.3, "atoms_around_the_adatom_A": "Ni 0.00 0.00 0.00; Rh -1.29 -1.29 1.63; Rh 1.30 1.30 -1.77; Rh -1.37 1.30 -1.77; Rh 1.31 -1.37 -1.77; Rh -1.37 -1.37 -1.77; Rh 2.64 -0.03 0.03; Rh -0.03 2.64 0.03; Rh -2.71 -0.01 0.08; Rh -0.01 -2.71 0.08; Rh -0.04 -0.04 -3.68; Rh 2.64 2.64 0.03; Rh -2.72 2.65 0.03; Rh 2.65 -2.72 0.03; Rh -2.74 -2.74 0.09"}}, "clean_surface": {"work_function_eV": {"r²SCAN+rVV10": 5.21, "PBEsol": 5.24, "RPBE": 4.9}, "top_layer's_d_band_centre_from_the_Fermi_level_eV": {"r²SCAN+rVV10": {"Rh": -1.83}}}, "free_atom": {"moment_muB": {"r²SCAN+rVV10": 2.0, "PBEsol": 2.0, "RPBE": 2.0}}, "notes_on_the_results": {"doubts": ["For the clean slab, the program warned in r²SCAN+rVV10 that it couldn't rule out a lower magnetic state.", "For the saddle of the exchange and end of the exchange, the program warned in r²SCAN+rVV10 that it couldn't confirm the electronic state as the lowest."]}, "run_times": ["r²SCAN+rVV10 relaxation of a bulk metal in the DFT code (1 atoms): 9 s on 8 vCPUs (AMD EPYC).", "r²SCAN+rVV10 relaxation of a clean slab (80 atoms): 1,579 s on 16 vCPUs (AMD EPYC).", "search for sites and paths on the learned potential PET-OMat-S v1.0.0 (81 atoms): 113 s on 8 vCPUs (AMD EPYC).", "r²SCAN+rVV10 single points that steer the search in the DFT code, 4 runs (81 atoms): 21 to 32 s each on one H100.", "search for sites and paths on the learned potential PET-OMat-S v1.0.0, corrected to the DFT points so far, 3 runs (81 atoms): 118 to 286 s each on 8 vCPUs (AMD EPYC).", "r²SCAN+rVV10 points that settle a minimum, and its search for lower states, in the DFT code, 2 runs (81 atoms): 184 to 219 s each on one H100.", "r²SCAN+rVV10 points that settle a saddle, and its search for lower states, in the DFT code, 2 runs (81 atoms): 163 to 184 s each on one H100.", "r²SCAN+rVV10 single point of a clean slab, with the search for lower states, in the DFT code (80 atoms): 3,052 s on 16 vCPUs (Intel Xeon).", "r²SCAN+rVV10 states of a free atom in the DFT code (1 atoms): 150 s on 8 vCPUs (AMD EPYC).", "r²SCAN+rVV10 single points for the adatom's vibrations in the DFT code, 2 runs (81 atoms): 60 to 62 s each on one H100.", "PBEsol relaxation of a bulk metal in the DFT code (1 atoms): 8 s on 8 vCPUs (AMD EPYC).", "PBEsol relaxation of a clean slab, 2 runs (80 atoms): 23 to 301 s each on 16 vCPUs (AMD EPYC).", "PBEsol single point of a clean slab, with the search for lower states, in the DFT code (80 atoms): 259 s on 16 vCPUs (AMD EPYC).", "PBEsol states of a free atom in the DFT code (1 atoms): 58 s on 8 vCPUs (AMD EPYC).", "PBEsol points that settle a minimum, and its search for lower states, in the DFT code (81 atoms): 29 s on one H100.", "PBEsol points that settle a saddle, and its search for lower states, in the DFT code, 2 runs (81 atoms): 33 to 62 s each on one H100.", "RPBE relaxation of a bulk metal in the DFT code (1 atoms): 8 s on 8 vCPUs (AMD EPYC).", "RPBE relaxation of a clean slab, 2 runs (80 atoms): 21 to 274 s each on 16 vCPUs (AMD EPYC).", "RPBE single point of a clean slab, with the search for lower states, in the DFT code (80 atoms): 300 s on 16 vCPUs (AMD EPYC).", "RPBE states of a free atom in the DFT code (1 atoms): 18 s on 8 vCPUs (AMD EPYC).", "RPBE points that settle a minimum, and its search for lower states, in the DFT code (81 atoms): 46 s on one H100.", "RPBE points that settle a saddle, and its search for lower states, in the DFT code, 2 runs (81 atoms): 34 to 47 s each on one H100."]}